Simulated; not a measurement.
{"material": "GaSb/Cd₀.₉₃₇₅Mg₀.₀₆₂₅Se on GaSb(110)", "family": "junctions between semiconductors of different families", "design": {"substrate": "GaSb", "face": "110", "first": "GaSb", "second": "Cd0.9375Mg0.0625Se"}, "junction": "GaSb/Cd₀.₉₃₇₅Mg₀.₀₆₂₅Se on GaSb(110)", "substrate": "GaSb", "face": "110", "method": "VASP. Each layer is strained to the substrate's lattice and relaxed in r²SCAN+rVV10. Its band edges are HSE06's, plus the shift that spin–orbit coupling gives the valence edge in r²SCAN. A superlattice of the two, relaxed in r²SCAN, lines them up. An alloy's conduction edge is the centre of its lowest unfolded valley. Its valence edge comes from the centre of its cell's three top levels, split again by the standard three-band formula, with its parents' calculated splitting under this strain and the cell's own strength of spin–orbit coupling.", "check_against_measurements": {"summary": "Against 14 measured junctions between families, the barrier for holes missed by 0.38 eV on average and by up to 0.75. Ten have germanium or its tin alloy as one side, six of them from one laboratory, and all ten steps came out too large in size. Only two join a III–V to a II–VI, and both came out about 0.2 eV too small. The other two, with silicon and copper chloride, came out 0.6 eV too small, and silicon-rich layers were left out of these rules after that was seen. Ten were measured on (001), where the offset depends on the interface's make-up, and all were calculated on (110). Barriers for electrons missed by 0.34 on average, their changes were no better than predicting none, and the gaps weren't scored.", "properties": {"barrier for holes": {"bar": "missed, with values 0.38 eV off on average against a bar of 0.34, though its error in a change is 0.17 where predicting no change has 0.49", "least_change_taken_as_resolved": "0.65 eV"}}, "failed": {"barrier for electrons": "an error in a change of 0.34 eV, against a bar of 0.17 and 0.33 for predicting no change"}}, "limits": "The atoms are at rest and the interfaces abrupt. Each layer is taken as coherent and uniform, whether or not it could be grown so. This method's gaps are mostly too small, by up to about 0.3 eV in cubic III–V compounds, 0.5 in cubic II–VI ones and 0.9 in ZnO, so it can close a narrow gap that is really open. Real interfaces between families mix and dope each other, which is left out. Against the centre of the top levels in cells of 256 atoms, in r²SCAN without spin–orbit coupling, an alloy's valence edge was mostly within 0.04 eV, but up to 0.12 too low in alloys of very unlike anions, whose highest, partly localised level lay up to 0.18 above it. The small cell also mixes the valleys, so the conduction edge can lie 0.3 eV above the cell's lowest level, and is then uncertain by about 0.1.", "definition": "A barrier is the step in energy that a carrier meets in passing from the first layer into the second, as the mean of the superlattice's two interfaces. For electrons it is the second layer's conduction edge less the first's, and for holes the first layer's valence edge less the second's.", "barriers_eV": {"HSE06": {"electrons": -0.647, "holes": 1.443}, "HSE06 with spin–orbit coupling": {"electrons": -0.647, "holes": 1.552}}, "alignment_as_calculated": "of type III (a broken gap), with electrons in the second layer and holes in the first, whose edges overlap by 0.05 eV (within the method's error of touching), though its smaller barrier is near enough to zero for the method's error to change the type", "first_layer": {"material": "GaSb", "cell": "four atoms", "unstrained_a_by_Vegards_law_A": 6.109, "mean_strain_in_plane_percent": 0.0, "strain_along_growth_axis_percent": 0.0, "mean_tensile_stress_in_plane_GPa": -0.1, "mean_bond_lengths_A": {"Ga–Sb": 2.645}, "band_gap_eV": {"HSE06": 0.815, "HSE06 with spin–orbit coupling": 0.593}, "HSE06_valleys_above_conduction_edge_eV": {"Γ": [-0.0], "L": [0.19, 0.19, 0.19, 0.19], "Δ": [0.55, 0.55, 0.55], "X": [0.6, 0.6, 0.6]}, "r2SCAN_splitting_of_top_two_valence_bands_eV": 0.0, "structure_before_relaxing": {"cell_A": [[4.32, 0.0, 0.0], [0.0, 6.109, 0.0], [0.0, 0.0, 4.32]], "symbols": ["Ga", "Sb", "Ga", "Sb"], "positions_A": [[0.0, 0.0, 1.08], [0.0, 1.527, 3.24], [2.16, 3.054, 3.24], [2.16, 4.582, 1.08]]}, "structure_after_relaxing": {"cell_A": [[4.32, 0.0, 0.0], [0.0, 6.109, 0.0], [0.0, 0.0, 4.32]], "symbols": ["Ga", "Sb", "Ga", "Sb"], "positions_A": [[0.0, 0.0, 1.08], [0.0, 1.527, 3.24], [2.16, 3.054, 3.24], [2.16, 4.582, 1.08]]}}, "second_layer": {"material": "Cd0.9375Mg0.0625Se", "cell": "one special quasirandom structure of 32 atoms", "unstrained_a_by_Vegards_law_A": 6.104, "mean_strain_in_plane_percent": 0.08, "strain_along_growth_axis_percent": -0.08, "mean_tensile_stress_in_plane_GPa": 0.1, "mean_bond_lengths_A": {"Cd–Se": 2.649, "Mg–Se": 2.576}, "band_gap_eV": {"HSE06": 1.611, "HSE06 with spin–orbit coupling": 1.498}, "HSE06_valleys_above_conduction_edge_eV": {"Γ": [0.0], "L": [1.8, 1.8, 1.82, 1.82], "X": [2.38, 2.38, 2.38], "Δ": [2.49, 2.49, 2.49]}, "splitting_of_top_two_valence_bands_from_its_parents_under_this_strain_eV": 0.005, "small_cells_own_highest_level_above_the_valence_edge_eV": 0.001, "structure_before_relaxing": {"cell_A": [[8.639, 0.0, 0.0], [0.0, 12.218, 0.0], [0.0, 0.0, 8.628]], "symbols": ["Cd", "Se", "Cd", "Se", "Cd", "Se", "Cd", "Se", "Cd", "Se", "Cd", "Se", "Cd", "Se", "Cd", "Se", "Cd", "Se", "Cd", "Se", "Cd", "Se", "Cd", "Se", "Cd", "Se", "Cd", "Se", "Cd", "Se", "Mg", "Se"], "positions_A": [[0.0, 0.0, 1.079], [0.0, 1.527, 3.236], [2.16, 3.054, 3.236], [2.16, 4.582, 1.079], [0.0, 0.0, 5.393], [0.0, 1.527, 7.55], [2.16, 3.054, 7.55], [2.16, 4.582, 5.393], [0.0, 6.109, 1.079], [0.0, 7.636, 3.236], [2.16, 9.164, 3.236], [2.16, 10.691, 1.079], [0.0, 6.109, 5.393], [0.0, 7.636, 7.55], [2.16, 9.164, 7.55], [2.16, 10.691, 5.393], [4.32, 0.0, 1.079], [4.32, 1.527, 3.236], [6.48, 3.054, 3.236], [6.48, 4.582, 1.079], [4.32, 0.0, 5.393], [4.32, 1.527, 7.55], [6.48, 3.054, 7.55], [6.48, 4.582, 5.393], [4.32, 6.109, 1.079], [4.32, 7.636, 3.236], [6.48, 9.164, 3.236], [6.48, 10.691, 1.079], [4.32, 6.109, 5.393], [4.32, 7.636, 7.55], [6.48, 9.164, 7.55], [6.48, 10.691, 5.393]]}, "structure_after_relaxing": {"cell_A": [[8.639, 0.0, 0.0], [0.0, 12.218, 0.0], [0.0, 0.0, 8.625]], "symbols": ["Cd", "Se", "Cd", "Se", "Cd", "Se", "Cd", "Se", "Cd", "Se", "Cd", "Se", "Cd", "Se", "Cd", "Se", "Cd", "Se", "Cd", "Se", "Cd", "Se", "Cd", "Se", "Cd", "Se", "Cd", "Se", "Cd", "Se", "Mg", "Se"], "positions_A": [[-0.012, -0.016, 1.075], [-0.002, 1.517, 3.234], [2.16, 3.055, 3.234], [2.16, 4.595, 1.075], [-0.012, -0.015, 5.394], [0.0, 1.524, 7.547], [2.16, 3.055, 7.547], [2.16, 4.595, 5.394], [-0.005, 6.123, 1.064], [-0.002, 7.637, 3.235], [2.16, 9.161, 3.235], [2.16, 10.688, 1.077], [-0.005, 6.123, 5.405], [-0.054, 7.685, 7.547], [2.16, 9.149, 7.548], [2.16, 10.688, 5.393], [4.332, -0.016, 1.075], [4.322, 1.517, 3.234], [6.48, 3.051, 3.235], [6.48, 4.584, 1.078], [4.332, -0.015, 5.394], [4.32, 1.525, 7.547], [6.48, 3.052, 7.548], [6.48, 4.584, 5.392], [4.325, 6.123, 1.064], [4.322, 7.637, 3.235], [6.48, 9.173, 3.234], [6.48, 10.647, 1.029], [4.324, 6.122, 5.405], [4.373, 7.685, 7.547], [6.479, 9.171, 7.546], [6.48, 10.648, 5.439]]}}, "superlattice_before_relaxing": {"cell_A": [[8.639, 0.0, 0.0], [0.0, 12.218, 0.0], [0.0, 0.0, 34.529]], "symbols": ["Ga", "Sb", "Ga", "Sb", "Ga", "Sb", "Ga", "Sb", "Ga", "Sb", "Ga", "Sb", "Ga", "Sb", "Ga", "Sb", "Ga", "Sb", "Ga", "Sb", "Ga", "Sb", "Ga", "Sb", "Ga", "Sb", "Ga", "Sb", "Ga", "Sb", "Ga", "Sb", "Ga", "Sb", "Ga", "Sb", "Ga", "Sb", "Ga", "Sb", "Ga", "Sb", "Ga", "Sb", "Ga", "Sb", "Ga", "Sb", "Ga", "Sb", "Ga", "Sb", "Ga", "Sb", "Ga", "Sb", "Ga", "Sb", "Ga", "Sb", "Ga", "Sb", "Ga", "Sb", "Cd", "Se", "Cd", "Se", "Cd", "Se", "Cd", "Se", "Cd", "Se", "Cd", "Se", "Cd", "Se", "Cd", "Se", "Cd", "Se", "Cd", "Se", "Cd", "Se", "Cd", "Se", "Cd", "Se", "Cd", "Se", "Cd", "Se", "Mg", "Se", "Cd", "Se", "Cd", "Se", "Cd", "Se", "Cd", "Se", "Cd", "Se", "Cd", "Se", "Cd", "Se", "Cd", "Se", "Cd", "Se", "Cd", "Se", "Cd", "Se", "Cd", "Se", "Cd", "Se", "Cd", "Se", "Cd", "Se", "Mg", "Se"], "positions_A": [[0.0, -0.0, 1.08], [0.0, 1.527, 3.24], [2.16, 3.054, 3.24], [2.16, 4.582, 1.08], [0.0, -0.0, 5.4], [0.0, 1.527, 7.56], [2.16, 3.054, 7.56], [2.16, 4.582, 5.4], [0.0, -0.0, 9.719], [0.0, 1.527, 11.879], [2.16, 3.054, 11.879], [2.16, 4.582, 9.719], [0.0, -0.0, 14.039], [0.0, 1.527, 16.199], [2.16, 3.054, 16.199], [2.16, 4.582, 14.039], [0.0, 6.109, 1.08], [0.0, 7.636, 3.24], [2.16, 9.164, 3.24], [2.16, 10.691, 1.08], [0.0, 6.109, 5.4], [0.0, 7.636, 7.56], [2.16, 9.164, 7.56], [2.16, 10.691, 5.4], [0.0, 6.109, 9.719], [0.0, 7.636, 11.879], [2.16, 9.164, 11.879], [2.16, 10.691, 9.719], [0.0, 6.109, 14.039], [0.0, 7.636, 16.199], [2.16, 9.164, 16.199], [2.16, 10.691, 14.039], [4.32, -0.0, 1.08], [4.32, 1.527, 3.24], [6.48, 3.054, 3.24], [6.48, 4.582, 1.08], [4.32, -0.0, 5.4], [4.32, 1.527, 7.56], [6.48, 3.054, 7.56], [6.48, 4.582, 5.4], [4.32, -0.0, 9.719], [4.32, 1.527, 11.879], [6.48, 3.054, 11.879], [6.48, 4.582, 9.719], [4.32, -0.0, 14.039], [4.32, 1.527, 16.199], [6.48, 3.054, 16.199], [6.48, 4.582, 14.039], [4.32, 6.109, 1.08], [4.32, 7.636, 3.24], [6.48, 9.164, 3.24], [6.48, 10.691, 1.08], [4.32, 6.109, 5.4], [4.32, 7.636, 7.56], [6.48, 9.164, 7.56], [6.48, 10.691, 5.4], [4.32, 6.109, 9.719], [4.32, 7.636, 11.879], [6.48, 9.164, 11.879], [6.48, 10.691, 9.719], [4.32, 6.109, 14.039], [4.32, 7.636, 16.199], [6.48, 9.164, 16.199], [6.48, 10.691, 14.039], [8.627, 12.202, 18.354], [8.638, 1.517, 20.513], [2.16, 3.055, 20.513], [2.16, 4.595, 18.354], [8.628, 12.203, 22.673], [0.0, 1.524, 24.826], [2.16, 3.055, 24.826], [2.16, 4.595, 22.673], [8.635, 6.123, 18.343], [8.638, 7.637, 20.513], [2.16, 9.161, 20.514], [2.16, 10.688, 18.356], [8.635, 6.123, 22.684], [8.586, 7.685, 24.826], [2.16, 9.149, 24.826], [2.16, 10.688, 22.672], [4.332, 12.202, 18.354], [4.322, 1.517, 20.513], [6.48, 3.051, 20.514], [6.48, 4.584, 18.357], [4.332, 12.203, 22.673], [4.32, 1.525, 24.826], [6.48, 3.052, 24.826], [6.48, 4.584, 22.671], [4.325, 6.123, 18.343], [4.322, 7.637, 20.513], [6.48, 9.173, 20.513], [6.48, 10.647, 18.308], [4.324, 6.122, 22.684], [4.373, 7.685, 24.826], [6.479, 9.171, 24.825], [6.48, 10.648, 22.718], [8.627, 12.202, 26.979], [8.638, 1.517, 29.138], [2.16, 3.055, 29.139], [2.16, 4.595, 26.979], [8.628, 12.203, 31.298], [0.0, 1.524, 33.451], [2.16, 3.055, 33.452], [2.16, 4.595, 31.298], [8.635, 6.123, 26.968], [8.638, 7.637, 29.139], [2.16, 9.161, 29.139], [2.16, 10.688, 26.981], [8.635, 6.123, 31.309], [8.586, 7.685, 33.451], [2.16, 9.149, 33.452], [2.16, 10.688, 31.297], [4.332, 12.202, 26.979], [4.322, 1.517, 29.138], [6.48, 3.051, 29.139], [6.48, 4.584, 26.982], [4.332, 12.203, 31.298], [4.32, 1.525, 33.451], [6.48, 3.052, 33.452], [6.48, 4.584, 31.296], [4.325, 6.123, 26.968], [4.322, 7.637, 29.139], [6.48, 9.173, 29.138], [6.48, 10.647, 26.933], [4.324, 6.122, 31.309], [4.373, 7.685, 33.451], [6.479, 9.171, 33.45], [6.48, 10.648, 31.343]]}, "superlattice_after_relaxing": {"cell_A": [[8.639, 0.0, 0.0], [0.0, 12.218, 0.0], [0.0, 0.0, 34.529]], "symbols": ["Ga", "Sb", "Ga", "Sb", "Ga", "Sb", "Ga", "Sb", "Ga", "Sb", "Ga", "Sb", "Ga", "Sb", "Ga", "Sb", "Ga", "Sb", "Ga", "Sb", "Ga", "Sb", "Ga", "Sb", "Ga", "Sb", "Ga", "Sb", "Ga", "Sb", "Ga", "Sb", "Ga", "Sb", "Ga", "Sb", "Ga", "Sb", "Ga", "Sb", "Ga", "Sb", "Ga", "Sb", "Ga", "Sb", "Ga", "Sb", "Ga", "Sb", "Ga", "Sb", "Ga", "Sb", "Ga", "Sb", "Ga", "Sb", "Ga", "Sb", "Ga", "Sb", "Ga", "Sb", "Cd", "Se", "Cd", "Se", "Cd", "Se", "Cd", "Se", "Cd", "Se", "Cd", "Se", "Cd", "Se", "Cd", "Se", "Cd", "Se", "Cd", "Se", "Cd", "Se", "Cd", "Se", "Cd", "Se", "Cd", "Se", "Cd", "Se", "Mg", "Se", "Cd", "Se", "Cd", "Se", "Cd", "Se", "Cd", "Se", "Cd", "Se", "Cd", "Se", "Cd", "Se", "Cd", "Se", "Cd", "Se", "Cd", "Se", "Cd", "Se", "Cd", "Se", "Cd", "Se", "Cd", "Se", "Cd", "Se", "Mg", "Se"], "positions_A": [[-0.029, 0.108, 1.107], [-0.003, 1.74, 3.199], [2.16, 3.27, 3.254], [2.16, 4.756, 1.087], [0.001, 0.214, 5.363], [0.0, 1.737, 7.533], [2.16, 3.263, 7.58], [2.16, 4.785, 5.417], [-0.001, 0.209, 9.69], [-0.0, 1.737, 11.847], [2.16, 3.265, 11.905], [2.16, 4.793, 9.737], [-0.0, 0.217, 14.002], [-0.0, 1.682, 16.181], [2.16, 3.182, 16.172], [2.16, 4.799, 14.068], [-0.007, 6.25, 1.117], [-0.006, 7.862, 3.218], [2.16, 9.381, 3.274], [2.16, 10.859, 1.108], [0.001, 6.315, 5.367], [0.0, 7.846, 7.532], [2.16, 9.373, 7.583], [2.16, 10.903, 5.427], [-0.0, 6.32, 9.691], [-0.0, 7.848, 11.848], [2.16, 9.374, 11.905], [2.16, 10.901, 9.739], [-0.0, 6.329, 14.003], [0.001, 7.79, 16.184], [2.16, 9.292, 16.17], [2.16, 10.906, 14.066], [4.348, 0.107, 1.107], [4.322, 1.74, 3.199], [6.48, 3.269, 3.278], [6.48, 4.74, 1.103], [4.319, 0.214, 5.363], [4.32, 1.737, 7.533], [6.479, 3.263, 7.586], [6.479, 4.791, 5.43], [4.32, 0.209, 9.69], [4.32, 1.737, 11.847], [6.48, 3.264, 11.906], [6.479, 4.793, 9.741], [4.32, 0.218, 14.002], [4.32, 1.682, 16.181], [6.48, 3.182, 16.169], [6.48, 4.799, 14.066], [4.327, 6.25, 1.117], [4.325, 7.862, 3.218], [6.48, 9.405, 3.238], [6.48, 10.789, 1.008], [4.319, 6.315, 5.367], [4.319, 7.846, 7.532], [6.479, 9.374, 7.567], [6.48, 10.905, 5.409], [4.32, 6.32, 9.691], [4.32, 7.848, 11.848], [6.48, 9.374, 11.903], [6.48, 10.899, 9.732], [4.32, 6.329, 14.003], [4.319, 7.79, 16.184], [6.48, 9.29, 16.178], [6.48, 10.905, 14.069], [8.639, 12.121, 18.296], [8.637, 1.301, 20.561], [2.16, 2.826, 20.498], [2.16, 4.407, 18.328], [8.625, 11.981, 22.715], [-0.0, 1.317, 24.853], [2.16, 2.848, 24.803], [2.16, 4.386, 22.65], [8.641, 6.003, 18.294], [8.639, 7.419, 20.543], [2.16, 8.937, 20.472], [2.16, 10.529, 18.317], [8.635, 5.912, 22.719], [8.587, 7.477, 24.853], [2.16, 8.945, 24.801], [2.16, 10.47, 22.636], [4.321, 12.121, 18.295], [4.322, 1.301, 20.561], [6.479, 2.826, 20.483], [6.48, 4.412, 18.321], [4.334, 11.981, 22.715], [4.32, 1.317, 24.853], [6.48, 2.849, 24.8], [6.48, 4.374, 22.639], [4.318, 6.003, 18.294], [4.321, 7.419, 20.543], [6.48, 8.944, 20.499], [6.48, 10.526, 18.332], [4.325, 5.913, 22.719], [4.372, 7.477, 24.853], [6.48, 8.949, 24.816], [6.48, 10.421, 22.711], [8.627, 11.997, 27.01], [8.634, 1.301, 29.177], [2.16, 2.836, 29.105], [2.16, 4.386, 26.961], [8.633, 11.99, 31.348], [-0.001, 1.368, 33.495], [2.16, 2.956, 33.519], [2.16, 4.37, 31.265], [8.636, 5.917, 26.999], [8.637, 7.425, 29.177], [2.16, 8.951, 29.11], [2.16, 10.481, 26.962], [8.643, 5.893, 31.343], [8.612, 7.505, 33.494], [2.16, 9.08, 33.53], [2.16, 10.478, 31.269], [4.333, 11.997, 27.01], [4.325, 1.301, 29.177], [6.48, 2.844, 29.112], [6.48, 4.377, 26.963], [4.326, 11.99, 31.348], [4.32, 1.368, 33.495], [6.479, 2.958, 33.52], [6.48, 4.375, 31.27], [4.323, 5.917, 26.999], [4.322, 7.425, 29.176], [6.48, 8.963, 29.099], [6.48, 10.439, 26.909], [4.317, 5.893, 31.343], [4.348, 7.505, 33.494], [6.48, 8.968, 33.393], [6.48, 10.439, 31.305]]}, "run_times": ["r²SCAN+rVV10 relaxation of a strained layer in VASP, 2 runs (4 to 32 atoms): 118 to 1,860 s each on 16 vCPUs (AMD EPYC).", "r²SCAN and HSE06 levels of a strained layer in VASP, 2 runs (4 to 32 atoms): 167 to 1,681 s each on 16 vCPUs (Intel Xeon).", "r²SCAN levels of a strained layer, without and with spin–orbit coupling, in VASP, 2 runs (4 to 32 atoms): 142 to 724 s each on 16 vCPUs (AMD EPYC).", "r²SCAN relaxation of the superlattice in VASP (128 atoms): 3,038 s on 60 vCPUs (Intel Xeon)."]}